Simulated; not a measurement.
{"formula": "Mg3AuIn", "space_group": "Pm-3m", "property": "orbital make-up of the electronic states", "method": {"name": "r²SCAN, with Löwdin's projections of the states", "program": "our DFT code", "known_error": "In our tests on 61 crystals, our DFT code and VASP agreed within 0.05 eV on a centre and 1 point on a share nine times in ten, but another choice of orbitals often changes a share by 10 to 60% of itself, and typically moves a centre by 0.1 eV, or by 0.3 for an early metal's d and 0.7 for a metal's p."}, "notes": ["Our DFT code projects the states on free atoms' orbitals, made orthogonal by Löwdin's method, and our own script averages over energy, so counts and shares are approximate.", "A shell's centre is the mean energy of the middle 80% of its filled states, over all its element's atoms, and its marks are the means around their 10% and 90% points. Its count includes its share of the bonds, so a formally empty shell has one too.", "Energies are from the Fermi level, and states are counted down to −12 eV, or −17 for In 5s and In 5p. A shell may have gaps between its marks, so its centre is a mean and needn't be a level. Weight in a distant band can pull a mark far out, and the centre too.", "Densities of states are of both spins, and are converged to about 5%, except beside narrow peaks and in dips. Those at the Fermi level are averaged over about 0.1 eV, so beside a steep edge they take in its tail.", "These states are calculated without spin–orbit coupling, which would split Au 5d and In 5p."], "caution": "Some of these results are doubtful; see the notes after them.", "values": {"filled_shells": {"Au 5d": {"electrons_per_atom": 9.8, "centre_eV": -5.15, "lower_mark_eV": -5.6, "upper_mark_eV": -4.3}, "In 5s": {"electrons_per_atom": 1.7, "centre_eV": -5.76, "lower_mark_eV": -8.2, "upper_mark_eV": -1.8}, "In 5p": {"electrons_per_atom": 3.5, "centre_eV": -2.79, "lower_mark_eV": -6.0, "upper_mark_eV": -0.6}}, "states_at_the_fermi_level_per_eV_per_atom": 0.28, "mean_states_per_eV_per_atom_in_ranges_from_the_fermi_level": {"−1.5 to 0 eV": 0.33, "−0.3 to 0 eV": 0.33, "0 to 0.3 eV": 0.29, "0 to 1.5 eV": 0.3}, "shares_at_the_fermi_level_percent": {"In 5p": 36, "In 5s": 5, "Au 5d": 4, "the rest": 56}, "states_at_the_fermi_level_per_eV_per_atom_of_its_element": {"Au 5d": 0.049, "In 5s": 0.068, "In 5p": 0.49}}, "structure": {"cell": {"a": 6.751}, "sites": [["Mg", "1a", 0, 0, 0], ["Mg", "8g", 0.2718, 0.2718, 0.2718], ["Au", "3c", 0, 0.5, 0.5], ["In", "3d", 0.5, 0, 0]], "relaxed_in": "r²SCAN", "starting_structure": "a calculated one from the Alexandria database"}, "ground_state": {"method": "r²SCAN", "program": "our DFT code", "energy_above_hull_meV_per_atom": 39, "magnetic_order": "none"}, "notes_on_the_results": {"notes": ["Within 1.5 eV of the Fermi level the density of states, per eV and atom and averaged over about 0.1 eV, is highest (0.46) at the upper end of that range. Within 1.5 eV of the Fermi level it is lowest (0.23) at +0.70 eV.", "The rest of the states lies in shells that aren't named, such as most elements' outer s, or in no orbital, as between the atoms. At the Fermi level it is so large that the named shells are a poor description. Most metals' empty p shells aren't projected on, so their neighbours' counts and shares take in part of that weight."]}, "run_times": {"this_property": ["Our DFT code, r²SCAN single point with density of states (15 atoms, 6×6×6 k-mesh, 10×10×10 k-mesh for the density of states): 30 s on 16 vCPUs (Intel Xeon)."]}}